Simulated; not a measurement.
{"formula": "Dy3NiGaS7", "space_group": "P6_3", "property": "orbital make-up of the electronic states", "method": {"name": "r²SCAN, with Löwdin's projections of the states", "program": "our DFT code", "known_error": "In our tests on 61 crystals, our DFT code and VASP agreed within 0.05 eV on a centre and 1 point on a share nine times in ten, but another choice of orbitals often changes a share by 10 to 60% of itself, and typically moves a centre by 0.1 eV, or by 0.3 for an early metal's d and 0.7 for a metal's p."}, "notes": ["Our DFT code projects the states on free atoms' orbitals, made orthogonal by Löwdin's method, and our own script averages over energy, so counts and shares are approximate.", "A shell's centre is the mean energy of the middle 80% of its filled states, over all its element's atoms, and its marks are the means around their 10% and 90% points. Its count includes its share of the bonds, so a formally empty shell has one too.", "Energies are from the valence-band top, and states are counted down to −12 eV, or −17 for Dy 5d, Ga 4s, Ga 4p and S 3p. A shell may have gaps between its marks, so its centre is a mean and needn't be a level. Weight in a distant band can pull a mark far out, and the centre too.", "The shares of the highest filled and the lowest empty state are means over any states that are degenerate with them. Those within 0.3 eV can differ, since a flatter band nearby can outweigh that state.", "The rest of the states lies in shells that aren't named, such as most elements' outer s, or in no orbital, as between the atoms. Most metals' empty p shells aren't projected on, so their neighbours' counts and shares take in part of that weight.", "The d shell of Dy is wide enough to take in part of the neighbours' states, so its weight in the filled states can be too high.", "The remaining notes are on the crystal's structure and ground state.", "Dy is calculated as trivalent, with its 4f electrons held in the core, so their moment and levels are left out. Its PAW file is pslibrary's, regenerated with an added f projector that was set by agreement with VASP.", "r²SCAN can choose the wrong magnetic order, or give one to a crystal that really has none."], "caution": "The crystal's structure or ground state is in some doubt; see the notes after the results.", "structure": {"cell": {"a": 9.555, "c": 6.143}, "sites": [["Dy", "6c", 0.1564, 0.3763, 0], ["Ni", "2a", 0, 0, 0.3331], ["Ga", "2b", "1/3", "2/3", 0.4264], ["S", "2b", "1/3", "2/3", 0.7913], ["S", "6c", 0.0875, 0.5666, 0.2691], ["S", "6c", 0.1014, 0.2322, 0.5937]], "relaxed_in": "r²SCAN", "starting_structure": "a calculated one from the Materials Project"}, "values": {"filled_shells": {"Dy 5d": {"electrons_per_atom": 1.8, "centre_eV": null, "lower_mark_eV": null, "upper_mark_eV": -1.2}, "Ni 3d": {"electrons_per_atom": 8.5, "centre_eV": -2.24, "lower_mark_eV": -4.2, "upper_mark_eV": -0.8}, "Ga 4s": {"electrons_per_atom": 0.9, "centre_eV": -7.93, "lower_mark_eV": -13.2, "upper_mark_eV": -4.2}, "Ga 4p": {"electrons_per_atom": 1.7, "centre_eV": null, "lower_mark_eV": null, "upper_mark_eV": -1.8}, "S 3p": {"electrons_per_atom": 4.7, "centre_eV": -2.49, "lower_mark_eV": -4.7, "upper_mark_eV": -0.8}}, "shares_within_0.3_eV_of_the_valence_band_top_percent": {"S 3p": 73, "Ni 3d": 19, "Dy 5d": 4, "the rest": 3}, "shares_within_0.3_eV_of_the_conduction_band_bottom_percent": {"Ni 3d": 62, "S 3p": 24, "Dy 5d": 9, "the rest": 5}, "shares_of_the_highest_filled_state_percent": {"S 3p": 78, "Ni 3d": 16, "Dy 5d": 3, "the rest": 2}, "shares_of_the_lowest_empty_state_percent": {"Ni 3d": 63, "S 3p": 21, "Dy 5d": 10, "the rest": 6}}, "ground_state": {"method": "r²SCAN", "program": "our DFT code", "energy_above_hull_meV_per_atom": 1, "magnetic_order_without_4f_moments": "antiferromagnetic"}, "notes_on_the_results": {"notes": ["Part of Dy 5d lies far down, among the s bands, which pull its lower mark down to −12.2 eV, and can pull its centre too, which comes out at −3.89 eV, so neither is given as a value.", "Part of Ga 4p lies far down, among the s bands, which pull its lower mark down to −12.4 eV, and can pull its centre too, which comes out at −6.49 eV, so neither is given as a value.", "The remaining notes are on the crystal's structure and ground state.", "Without a U, the gap in r²SCAN of a compound with moments on an open d shell can be several times too narrow."]}, "run_times": {"this_property": ["Our DFT code, r²SCAN single point with density of states (24 atoms, 36 k-points, 441-point k-mesh for the density of states, spin-polarised): 4.4 min on 16 vCPUs (AMD EPYC)."]}}